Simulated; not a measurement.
{"series": "The Li–Pd system: Hall coefficients", "what_changes": "the structure, and the share of Pd where the formulas differ", "about": "These values are gathered from the members' own records, and the series may have further members that aren't given here. A pair of members is compared in the methods that have both. The methods disagree on it if two put it in opposite orders, each by more than any stated margin, and it's otherwise too close to tell if one is within that margin. Signs are counted likewise. A percentage is null where the mean size is within the margin. Agreement between methods doesn't show that they're right.", "quantities": [{"quantity": "the mean weak-field Hall coefficient at 295 K, for equal mean free paths, in 1e-10 m³/C", "methods_and_checks": ["Plane-wave PAW DFT, on perfect crystals at zero pressure, some of which may really be disordered, or stable only at another pressure or temperature. The main method is r²SCAN. Every method takes the main one's 0 K lattice. The transport is semiclassical, and the scattering isn't calculated: all states are assumed to have equal paths. The mean is a third of the Hall tensor's trace, and is negative for electrons. Our Hall coefficients missed their lab check, which was fixed beforehand for equal paths. In 15 nonmagnetic compounds at room temperature, two of them silicides and none an aluminide, the main method's differed from the measured ones by a median 59%, with one sign wrong, and 5 of 14 elements' signs were wrong too. For equal times the compounds' differed by 57%, with no sign wrong. With the phonons' own scattering they differed by 39%, with no sign wrong, in the 14 that gave a value. Most of the measurements are of films or were read off figures, and three doubtful ones were left out. Other studies of three of our worst misses, which we looked for only afterwards, differ from those used by up to tenfold and lie nearer to ours, so these figures may overstate our errors up to twofold."], "members": [{"member": "Li3Pd (Fm-3m)", "r²SCAN": 2.68, "PBEsol": 2.63, "LAK": 2.71, "HSE06": 2.77, "r²SCAN with spin–orbit coupling": 2.67}, {"member": "Li2Pd (P6/mmm)", "note": "Its lattice has imaginary harmonic phonons at 295 K in r²SCAN, PBEsol and RPBE, of up to 14i meV. Whether the real crystal keeps this structure wasn't calculated. In r²SCAN, PBEsol and RPBE the program warned that its phonons hadn't converged with their meshes. In r²SCAN its ρλ differs 2.8-fold between directions, so a polycrystal's Hall coefficient can lie far from this mean.", "r²SCAN": -2.22, "PBEsol": -2.26, "LAK": -2.13, "HSE06": -2.1, "r²SCAN with spin–orbit coupling": -2.22}, {"member": "LiPd (P-6m2)", "note": "In r²SCAN its ρλ differs 3.9-fold between directions, so a polycrystal's Hall coefficient can lie far from this mean.", "r²SCAN": -1.74, "PBEsol": -1.16, "LAK": -2.01, "HSE06": -2.1, "r²SCAN with spin–orbit coupling": -1.76}, {"member": "LiPd (Pm-3m)", "r²SCAN": -0.895, "PBEsol": 0.025, "LAK": -1.56, "HSE06": -1.57, "r²SCAN with spin–orbit coupling": -0.864}], "agreement": {"margin": 0.05, "all methods": {"on_each_member's_sign": {"agree": 3, "disagree": 0, "too_close_to_tell": 1}, "on_each_pair's_order": {"agree": 5, "disagree": 0, "too_close_to_tell": 1}}, "PBEsol against r²SCAN": {"on_each_member's_sign": {"agree": 3, "disagree": 0, "too_close_to_tell": 1}, "on_each_pair's_order": {"agree": 6, "disagree": 0}, "mean_difference": 0.353, "mean_absolute_difference_as_percent_of_the_mean_size": 21.1, "mean_absolute_difference_in_changes_between_members_as_percent_of_their_mean_size": 22.7}, "LAK against r²SCAN": {"on_each_member's_sign": {"agree": 4, "disagree": 0}, "on_each_pair's_order": {"agree": 6, "disagree": 0}, "mean_difference": -0.204, "mean_absolute_difference_as_percent_of_the_mean_size": 14.0, "mean_absolute_difference_in_changes_between_members_as_percent_of_their_mean_size": 16.5}, "HSE06 against r²SCAN": {"on_each_member's_sign": {"agree": 4, "disagree": 0}, "on_each_pair's_order": {"agree": 5, "disagree": 0, "too_close_to_tell": 1}, "mean_difference": -0.206, "mean_absolute_difference_as_percent_of_the_mean_size": 16.5, "mean_absolute_difference_in_changes_between_members_as_percent_of_their_mean_size": 18.2}, "r²SCAN with spin–orbit coupling against r²SCAN": {"on_each_member's_sign": {"agree": 4, "disagree": 0}, "on_each_pair's_order": {"agree": 6, "disagree": 0}, "mean_difference": 0.00025, "mean_absolute_difference_as_percent_of_the_mean_size": 0.8, "mean_absolute_difference_in_changes_between_members_as_percent_of_their_mean_size": 1.0}}}, {"quantity": "the mean weak-field Hall coefficient at 295 K, for equal relaxation times, in 1e-10 m³/C", "methods_and_checks": ["Plane-wave PAW DFT, on perfect crystals at zero pressure, some of which may really be disordered, or stable only at another pressure or temperature. The main method is r²SCAN. Every method takes the main one's 0 K lattice. The transport is semiclassical, and the scattering isn't calculated: all states are assumed to have equal times. The mean is a third of the Hall tensor's trace, and is negative for electrons. Our Hall coefficients missed their lab check, which was fixed beforehand for equal paths. In 15 nonmagnetic compounds at room temperature, two of them silicides and none an aluminide, the main method's differed from the measured ones by a median 59%, with one sign wrong, and 5 of 14 elements' signs were wrong too. For equal times the compounds' differed by 57%, with no sign wrong. With the phonons' own scattering they differed by 39%, with no sign wrong, in the 14 that gave a value. Most of the measurements are of films or were read off figures, and three doubtful ones were left out. Other studies of three of our worst misses, which we looked for only afterwards, differ from those used by up to tenfold and lie nearer to ours, so these figures may overstate our errors up to twofold."], "members": [{"member": "Li3Pd (Fm-3m)", "r²SCAN": 0.473, "PBEsol": 0.461, "LAK": 0.512, "HSE06": 0.456, "r²SCAN with spin–orbit coupling": 0.421}, {"member": "Li2Pd (P6/mmm)", "note": "Its lattice has imaginary harmonic phonons at 295 K in r²SCAN, PBEsol and RPBE, of up to 14i meV. Whether the real crystal keeps this structure wasn't calculated. In r²SCAN, PBEsol and RPBE the program warned that its phonons hadn't converged with their meshes. In r²SCAN its ρλ differs 2.8-fold between directions, so a polycrystal's Hall coefficient can lie far from this mean.", "r²SCAN": -0.812, "PBEsol": -0.783, "LAK": -0.797, "HSE06": -0.921, "r²SCAN with spin–orbit coupling": -0.807}, {"member": "LiPd (P-6m2)", "note": "In r²SCAN its ρλ differs 3.9-fold between directions, so a polycrystal's Hall coefficient can lie far from this mean.", "r²SCAN": -1.49, "PBEsol": -1.37, "LAK": -1.44, "HSE06": -1.41, "r²SCAN with spin–orbit coupling": -1.44}, {"member": "LiPd (Pm-3m)", "r²SCAN": -1.45, "PBEsol": -1.31, "LAK": -1.49, "HSE06": -1.49, "r²SCAN with spin–orbit coupling": -1.44}], "agreement": {"margin": 0.05, "all methods": {"on_each_member's_sign": {"agree": 4, "disagree": 0}, "on_each_pair's_order": {"agree": 5, "disagree": 1}}, "PBEsol against r²SCAN": {"on_each_member's_sign": {"agree": 4, "disagree": 0}, "on_each_pair's_order": {"agree": 5, "disagree": 0, "too_close_to_tell": 1}, "mean_difference": 0.0692, "mean_absolute_difference_as_percent_of_the_mean_size": 7.1, "mean_absolute_difference_in_changes_between_members_as_percent_of_their_mean_size": 8.4}, "LAK against r²SCAN": {"on_each_member's_sign": {"agree": 4, "disagree": 0}, "on_each_pair's_order": {"agree": 5, "disagree": 0, "too_close_to_tell": 1}, "mean_difference": 0.016, "mean_absolute_difference_as_percent_of_the_mean_size": 3.4, "mean_absolute_difference_in_changes_between_members_as_percent_of_their_mean_size": 4.5}, "HSE06 against r²SCAN": {"on_each_member's_sign": {"agree": 4, "disagree": 0}, "on_each_pair's_order": {"agree": 5, "disagree": 0, "too_close_to_tell": 1}, "mean_difference": -0.0215, "mean_absolute_difference_as_percent_of_the_mean_size": 5.8, "mean_absolute_difference_in_changes_between_members_as_percent_of_their_mean_size": 9.0}, "r²SCAN with spin–orbit coupling against r²SCAN": {"on_each_member's_sign": {"agree": 4, "disagree": 0}, "on_each_pair's_order": {"agree": 5, "disagree": 0, "too_close_to_tell": 1}, "mean_difference": 0.00325, "mean_absolute_difference_as_percent_of_the_mean_size": 2.8, "mean_absolute_difference_in_changes_between_members_as_percent_of_their_mean_size": 4.8}}}, {"quantity": "the mean weak-field Hall coefficient at 295 K, for the phonons' own scattering, in 1e-10 m³/C", "methods_and_checks": ["Plane-wave PAW DFT, on perfect crystals at zero pressure, some of which may really be disordered, or stable only at another pressure or temperature. The main method is r²SCAN. The linearised Boltzmann equation was solved at 295 K, at each functional's own 0 K lattice and without spin–orbit coupling, with harmonic phonons and their couplings from density-functional perturbation theory. It leaves out thermal expansion, anharmonicity, defects and all other scattering. The mean is a third of the Hall tensor's trace, and is negative for electrons. Our Hall coefficients missed their lab check, which was fixed beforehand for equal paths. In 15 nonmagnetic compounds at room temperature, two of them silicides and none an aluminide, the main method's differed from the measured ones by a median 59%, with one sign wrong, and 5 of 14 elements' signs were wrong too. For equal times the compounds' differed by 57%, with no sign wrong. With the phonons' own scattering they differed by 39%, with no sign wrong, in the 14 that gave a value. Most of the measurements are of films or were read off figures, and three doubtful ones were left out. Other studies of three of our worst misses, which we looked for only afterwards, differ from those used by up to tenfold and lie nearer to ours, so these figures may overstate our errors up to twofold."], "members": [{"member": "Li3Pd (Fm-3m)", "r²SCAN": 0.884, "PBEsol": 0.827, "RPBE": 0.774}, {"member": "Li2Pd (P6/mmm)", "note": "Its lattice has imaginary harmonic phonons at 295 K in r²SCAN, PBEsol and RPBE, of up to 14i meV. Whether the real crystal keeps this structure wasn't calculated. In r²SCAN, PBEsol and RPBE the program warned that its phonons hadn't converged with their meshes. In r²SCAN its ρλ differs 2.8-fold between directions, so a polycrystal's Hall coefficient can lie far from this mean. There's no value in r²SCAN, PBEsol and RPBE."}, {"member": "LiPd (P-6m2)", "note": "In r²SCAN its ρλ differs 3.9-fold between directions, so a polycrystal's Hall coefficient can lie far from this mean.", "r²SCAN": -1.52, "PBEsol": -1.1, "RPBE": -1.7}, {"member": "LiPd (Pm-3m)", "r²SCAN": -1.07, "PBEsol": -0.724, "RPBE": -1.23}], "agreement": {"margin": 0.05, "all methods": {"on_each_member's_sign": {"agree": 3, "disagree": 0}, "on_each_pair's_order": {"agree": 3, "disagree": 0}}, "PBEsol against r²SCAN": {"on_each_member's_sign": {"agree": 3, "disagree": 0}, "on_each_pair's_order": {"agree": 3, "disagree": 0}, "mean_difference": 0.236, "mean_absolute_difference_as_percent_of_the_mean_size": 23.7, "mean_absolute_difference_in_changes_between_members_as_percent_of_their_mean_size": 19.8}, "RPBE against r²SCAN": {"on_each_member's_sign": {"agree": 3, "disagree": 0}, "on_each_pair's_order": {"agree": 3, "disagree": 0}, "mean_difference": -0.15, "mean_absolute_difference_as_percent_of_the_mean_size": 13.0, "mean_absolute_difference_in_changes_between_members_as_percent_of_their_mean_size": 2.9}}}, {"quantity": "the transverse magnetoresistance at 295 K, in 10 T and for a path of 10 nm, in %", "methods_and_checks": ["Plane-wave PAW DFT, on perfect crystals at zero pressure, some of which may really be disordered, or stable only at another pressure or temperature. The main method is r²SCAN. Every method takes the main one's 0 K lattice. The transport is semiclassical, and the scattering isn't calculated: all states are assumed to have equal paths. It's a mean over three axes at right angles, and has no lab check."], "members": [{"member": "Li3Pd (Fm-3m)", "r²SCAN": 1.3, "PBEsol": 1.3, "LAK": 1.4, "HSE06": 1.5, "r²SCAN with spin–orbit coupling": 1.2}, {"member": "Li2Pd (P6/mmm)", "note": "Its lattice has imaginary harmonic phonons at 295 K in r²SCAN, PBEsol and RPBE, of up to 14i meV. Whether the real crystal keeps this structure wasn't calculated. In r²SCAN, PBEsol and RPBE the program warned that its phonons hadn't converged with their meshes.", "r²SCAN": 0.35, "PBEsol": 0.35, "LAK": 0.35, "HSE06": 0.34, "r²SCAN with spin–orbit coupling": 0.33}, {"member": "LiPd (P-6m2)", "r²SCAN": 0.33, "PBEsol": 0.52, "LAK": 0.19, "HSE06": 0.17, "r²SCAN with spin–orbit coupling": 0.32}, {"member": "LiPd (Pm-3m)", "r²SCAN": 0.22, "PBEsol": 0.42, "LAK": 0.033, "HSE06": 0.032, "r²SCAN with spin–orbit coupling": 0.23}], "agreement": {"margin": 0.01, "all methods": {"on_each_member's_sign": {"agree": 4, "disagree": 0}, "on_each_pair's_order": {"agree": 4, "disagree": 2}}, "PBEsol against r²SCAN": {"on_each_member's_sign": {"agree": 4, "disagree": 0}, "on_each_pair's_order": {"agree": 4, "disagree": 2}, "mean_difference": 0.0975, "mean_absolute_difference_as_percent_of_the_mean_size": 17.7, "mean_absolute_difference_in_changes_between_members_as_percent_of_their_mean_size": 24.2}, "LAK against r²SCAN": {"on_each_member's_sign": {"agree": 4, "disagree": 0}, "on_each_pair's_order": {"agree": 6, "disagree": 0}, "mean_difference": -0.0568, "mean_absolute_difference_as_percent_of_the_mean_size": 19.4, "mean_absolute_difference_in_changes_between_members_as_percent_of_their_mean_size": 30.7}, "HSE06 against r²SCAN": {"on_each_member's_sign": {"agree": 4, "disagree": 0}, "on_each_pair's_order": {"agree": 6, "disagree": 0}, "mean_difference": -0.0395, "mean_absolute_difference_as_percent_of_the_mean_size": 25.4, "mean_absolute_difference_in_changes_between_members_as_percent_of_their_mean_size": 40.3}, "r²SCAN with spin–orbit coupling against r²SCAN": {"on_each_member's_sign": {"agree": 4, "disagree": 0}, "on_each_pair's_order": {"agree": 5, "disagree": 0, "too_close_to_tell": 1}, "mean_difference": -0.03, "mean_absolute_difference_as_percent_of_the_mean_size": 6.4, "mean_absolute_difference_in_changes_between_members_as_percent_of_their_mean_size": 10.4}}}]}